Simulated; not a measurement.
{"defect": "a vacancy of Ga", "place": "3.6 Å into the Al₀.₂₅Ga₀.₇₅As from interface 1, the (001) interface of GaAs under Al₀.₂₅Ga₀.₇₅As", "stack": "Al₀.₂₅Ga₀.₇₅As on GaAs(001)", "series": ["the Ga vacancy in a stack of Al₀.₂₅Ga₀.₇₅As on GaAs(001), by its depth at interface 1, the (001) interface of GaAs under Al₀.₂₅Ga₀.₇₅As"], "model": "The clean cell has 192 atoms and is 11.3 × 11.3 Å in the plane. It repeats 18 Å of GaAs and 16 Å of Al₀.₂₅Ga₀.₇₅As, with no vacuum. The cell is a coherent (001) superlattice of 18 Å of GaAs and 16 Å of Al₀.₂₅Ga₀.₇₅As, with GaAs's r²SCAN lattice constant in the plane (a = 5.668 Å). An alloy is ordered, so that each site's four neighbours have their sublattice's mean composition, and its band edges differ somewhat from a random one's. The alloy's cation planes are in turn pure Ga and half Al, so its nearest Al lies 3.5 Å from interface 1 and 0.7 Å from interface 2. It was built from the ideal lattices, and r²SCAN relaxed its atoms and its period.", "method": "Plane-wave PAW DFT in our DFT code, with waves that fade out about a cutoff of 510 eV and end at 561, the one k-point (¼, ¼, ¼) and 0.01 eV of Gaussian smearing. The meta-GGA r²SCAN and the screened hybrid HSE06 each relaxed all the atoms, at a fixed lattice. The learned potential PET-MAD, which knows no charge, relaxed 70 starts near this site and proposed 32 forms. Rough neutral single points, and then the relaxed states' orbitals, suggested which charges could be stable with the Fermi level between about -0.2 and 1.5 eV on HSE06's scale below. No charge past ±4 was tried, nor past ±2 in a cell that differs from the clean one only by an O atom or an added H. r²SCAN relaxed the likeliest forms, and some that were built by rule, with the charge +3, +2, +1, 0, −1, −2 or −3. In each charge that it held, it also relaxed any new form among the lowest two that another learned potential found from those forms and 32 or more distortions. That search had two rounds, whose starts and forms are counted together, repeats included. The second had more and other distortions, and handed up to twice as many forms to r²SCAN. HSE06 relaxed the lowest of them and further starts, with the charge +1, 0, −1, −2 or −3. Each charge's lowest state was then solved again, in every functional, with a free spin and a search for lower electronic states. A charge counts only if it stays at the defect. Its periodic images are removed by this study's own solution of Komsa and Pasquarello's model, with a Gaussian charge and a fitted dipole between layers of calculated permittivity, lined up at the far atoms. As a check, HSE06 relaxed each state again in a cell of twice the area, without that search. A layer's band edges are calculated apart, in the same functional on a k-mesh, and lined up by the potential at its inner atoms. They are the bulk material's, and lack a thin layer's confinement, though a monolayer's are those of the lone sheet. A crystal's have r²SCAN's shift from spin–orbit coupling, which nothing else has, and a glass's lie in the tails of its bands. No energy has vibrations or temperature.", "known_errors": "Against 10 measured levels of dangling bonds at Si and SiC under SiO₂, HSE06 was 0.58 eV off on average (28% of the gap). That failed our check, as it did no better between like cases than predicting no change. On Si its +1/0 levels were on average 0.31 eV too low (28%), and its 0/−1 levels 0.13 eV too high (12%). On SiC those of a C adatom over a second-layer C, which may not be the measured centre, were 2.01 eV too high (62%). Against 46 measured levels of main-group defects in bulk crystals, placed in the middle of such stacks' channels, HSE06 gave a value for 43, and was 0.13 eV off on average (7% of the gap). That missed our marks, but beat predicting no change between like cases. Against 24 measured levels of transition metals placed likewise, HSE06 was 0.18 eV off on average (13% of the gap). That passed our check. Against 7 measured valence offsets of heterojunctions, HSE06 was 0.12 eV off on average (23% of their size). That missed our marks, but beat predicting no change between like cases. HSE06's isotropic hyperfine couplings were a median of 22% from 9 measured ones. That missed our marks, but beat predicting no change between like cases. A 4×4 k-mesh moved r²SCAN's formation energies of seven defects by up to 0.03 eV (about 1%) in a stack on Si that is 12 Å wide, and a Si vacancy's by 0.18 eV (about 5%) in one of 11 Å. The search for forms had one round unless the method says two, and it can miss a lower one, above all in a glass. After one round, a harder search put some charge over 0.1 eV lower in r²SCAN in 18 of 70 random defects, by 0.55 eV on average (19% of those formation energies) and up to 1.3. After two, a third round did so in 8 of 50 others, by 0.47 eV on average (23% of those formation energies) and up to 1.0. A state with fewer than two unpaired electrons had our DFT code's light search for lower electronic states, and its standard one lowered none of 180 such states. In 139 defects, VASP's r²SCAN levels on the same structures differed by 0.02 eV on average (0.8% of the first layer's HSE06 gap).", "notes": ["In HSE06's charge +1 a neighbouring As has moved into the vacant site and left its own, which makes another defect. So a level between such a charge and another joins two different defects.", "A cell of twice the area moves HSE06's energy of charge +1 by +0.17 eV, so the values aren't converged to better than that.", "In r²SCAN charge 0 has another spin than in HSE06."], "conventions": "Edges, levels and orbitals count from each functional's own valence edge of GaAs, where that layer comes nearest to the defect. A formation energy has the Fermi level there, and exchanges atoms with α-Ga. A solid element has its r²SCAN structure, a dense k-mesh, and no spin unless it's Cr, Mn, Fe, Co or Ni. A hybrid's energy for a metal is a doubtful zero, as the program often warned there of an unstable state, and its search lowered Co and Ni by 0.1 to 0.3 eV an atom. Atoms keep their numbers in the clean stack. The near atoms' places count from the defect's centre, with z across the layers. Each is at its periodic image nearest that, so a bond may cross the cell's edge. An IAO charge is an atom's charge in our DFT code's intrinsic atomic orbitals. A distortion includes any shift of whole layers against each other, which so small a cell can exaggerate.", "the_site_in_the_clean_stack_in_HSE06": {"atoms": [{"atom": "Ga127", "bonds_angstrom": ["As 2.456", "As 2.456", "As 2.456", "As 2.456"], "bond_angles_degrees": [109.3, 109.4, 109.4, 109.4, 109.4, 109.9], "iao_charge": 0.09}], "distances_between_its_neighbours_angstrom": [4.01, 4.01, 4.01, 4.01, 4.01, 4.02]}, "band_edges_eV": {"HSE06": {"GaAs": {"valence": 0.0, "conduction": 1.25}, "Al₀.₂₅Ga₀.₇₅As": {"valence": -0.14, "conduction": 1.44}}, "HISS": {"GaAs": {"valence": 0.0, "conduction": 1.62}, "Al₀.₂₅Ga₀.₇₅As": {"valence": -0.15, "conduction": 1.8}}, "TASK": {"GaAs": {"valence": 0.0, "conduction": 1.56}, "Al₀.₂₅Ga₀.₇₅As": {"valence": -0.16, "conduction": 1.76}}, "r²SCAN": {"GaAs": {"valence": 0.0, "conduction": 0.85}, "Al₀.₂₅Ga₀.₇₅As": {"valence": -0.14, "conduction": 1.06}}, "G₀W₀ from HSE06, in the bulk crystal, on HSE06's scale, with no like correction to the defect's levels": {"known_error": "G₀W₀'s edges aren't shown to be better than the hybrids'. It has no vertex terms or vibrations, its gap of Si is 1.41 eV, or 26% over the 1.12 measured at room temperature, and a start from r²SCAN made seven crystals' gaps 6 to 15% narrower.", "GaAs": {"valence": -0.58, "conduction": 0.91}, "Al₀.₂₅Ga₀.₇₅As": {"valence": -0.73, "conduction": 1.12}}}, "lowest held charges as the Fermi level rises through the gap of GaAs": {"HSE06": ["+1", "−2", "−3"], "HISS": ["+1", "−1", "−2", "−3"], "TASK": ["+1", "−1", "−2", "−3"], "r²SCAN": ["+1", "−1", "−2", "−3"]}, "charge_transition_levels": [{"charges": "+1/0", "eV": {"HSE06": 0.77, "HISS": 0.76, "TASK": 0.16, "r²SCAN": 0.22}, "against GaAs": {"in the gap": ["HSE06", "HISS", "TASK", "r²SCAN"]}, "in_HSE06": {"both_charges_can_be_the_lowest": false, "mass_weighted_distortion_angstrom_root_u": 21.8, "note": "The two charges differ in their bonds, so the distortion and any relaxation energy include that rebonding, which may have a barrier.", "from the edges of GaAs, eV": {"over_valence": 0.77, "under_conduction": 0.48}, "from the edges of Al₀.₂₅Ga₀.₇₅As, eV": {"over_valence": 0.91, "under_conduction": 0.66}, "at the fixed atoms of charge +1": {"vertical_level_eV": 1.32, "relaxation_energy_eV": 0.55}, "eV in a cell of twice the area": 0.6}}, {"charges": "+1/−1", "eV": {"HSE06": 0.42, "HISS": 0.52, "TASK": 0.09, "r²SCAN": 0.07}, "against GaAs": {"in the gap": ["HSE06", "HISS", "TASK", "r²SCAN"]}}, {"charges": "+1/−2", "eV": {"HSE06": 0.4, "HISS": 0.53, "TASK": 0.16, "r²SCAN": 0.11}, "against GaAs": {"in the gap": ["HSE06", "HISS", "TASK", "r²SCAN"]}, "in_HSE06": {"both_charges_can_be_the_lowest": true, "mass_weighted_distortion_angstrom_root_u": 20.6, "note": "The two charges differ in their bonds, so the distortion and any relaxation energy include that rebonding, which may have a barrier.", "from the edges of GaAs, eV": {"over_valence": 0.4, "under_conduction": 0.85}, "from the edges of Al₀.₂₅Ga₀.₇₅As, eV": {"over_valence": 0.53, "under_conduction": 1.04}, "eV in a cell of twice the area": 0.37}}, {"charges": "0/−1", "eV": {"HSE06": 0.06, "HISS": 0.28, "TASK": 0.01, "r²SCAN": -0.08}, "against GaAs": {"in the gap": ["HSE06", "HISS", "TASK"], "under the valence edge": ["r²SCAN"]}, "in_HSE06": {"both_charges_can_be_the_lowest": false, "mass_weighted_distortion_angstrom_root_u": 3.8, "from the edges of GaAs, eV": {"over_valence": 0.06, "under_conduction": 1.19}, "from the edges of Al₀.₂₅Ga₀.₇₅As, eV": {"over_valence": 0.2, "under_conduction": 1.38}, "at the fixed atoms of charge 0": {"vertical_level_eV": 0.3, "relaxation_energy_eV": 0.24}, "at the fixed atoms of charge −1": {"vertical_level_eV": -0.1, "relaxation_energy_eV": 0.16}, "eV in a cell of twice the area": 0.16}}, {"charges": "−1/−2", "eV": {"HSE06": 0.36, "HISS": 0.56, "TASK": 0.31, "r²SCAN": 0.18}, "against GaAs": {"in the gap": ["HSE06", "HISS", "TASK", "r²SCAN"]}, "in_HSE06": {"both_charges_can_be_the_lowest": false, "mass_weighted_distortion_angstrom_root_u": 3.0, "from the edges of GaAs, eV": {"over_valence": 0.36, "under_conduction": 0.89}, "from the edges of Al₀.₂₅Ga₀.₇₅As, eV": {"over_valence": 0.5, "under_conduction": 1.07}, "at the fixed atoms of charge −1": {"vertical_level_eV": 0.51, "relaxation_energy_eV": 0.15}, "at the fixed atoms of charge −2": {"vertical_level_eV": 0.21, "relaxation_energy_eV": 0.15}, "eV in a cell of twice the area": 0.35}}, {"charges": "−2/−3", "eV": {"HSE06": 0.72, "HISS": 0.95, "TASK": 0.72, "r²SCAN": 0.56}, "against GaAs": {"in the gap": ["HSE06", "HISS", "TASK", "r²SCAN"]}, "in_HSE06": {"both_charges_can_be_the_lowest": true, "mass_weighted_distortion_angstrom_root_u": 3.3, "from the edges of GaAs, eV": {"over_valence": 0.72, "under_conduction": 0.53}, "from the edges of Al₀.₂₅Ga₀.₇₅As, eV": {"over_valence": 0.86, "under_conduction": 0.71}, "at the fixed atoms of charge −2": {"vertical_level_eV": 0.97, "relaxation_energy_eV": 0.25}, "at the fixed atoms of charge −3": {"vertical_level_eV": 0.57, "relaxation_energy_eV": 0.15}, "eV in a cell of twice the area": 0.62}}], "U = E(q+1) + E(q−1) − 2E(q), in eV, by q": {"0": {"HSE06": -0.71, "HISS": -0.48, "TASK": -0.15, "r²SCAN": -0.3}, "−1": {"HSE06": 0.3, "HISS": 0.28, "TASK": 0.3, "r²SCAN": 0.26}, "−2": {"HSE06": 0.36, "HISS": 0.39, "TASK": 0.41, "r²SCAN": 0.38}}, "charge_states": [{"charge": "+1", "formation_energy_eV": {"HSE06": 3.48, "HISS": 3.91, "r²SCAN": 3.73}, "in_HSE06": {"net_spin_moment_mu_B": 0, "atoms": [{"atom": "As135", "bonds_angstrom": {"Al122": 2.466, "As131": 2.475, "Ga144": 2.49, "Ga137": 2.491}, "bond_angles_degrees": [104.4, 106.1, 107.7, 110.9, 112.1, 115.1], "iao_charge": -0.06, "iao_charge_in_the_clean_stack": -0.14}, {"atom": "As131", "bonds_angstrom": {"As135": 2.475, "As119": 2.475, "As115": 2.481}, "bond_angles_degrees": [103.8, 104.0, 104.0], "iao_charge": 0.12, "iao_charge_in_the_clean_stack": -0.14}, {"atom": "As115", "bonds_angstrom": {"Ga112": 2.477, "As131": 2.481, "Al124": 2.491, "Ga107": 2.492}, "bond_angles_degrees": [106.2, 106.6, 106.9, 110.5, 110.6, 115.6], "iao_charge": -0.06, "iao_charge_in_the_clean_stack": -0.14}, {"atom": "As119", "bonds_angstrom": {"Ga105": 2.474, "As131": 2.475, "Al121": 2.488, "Ga111": 2.489}, "bond_angles_degrees": [105.2, 106.6, 107.3, 110.5, 111.3, 115.4], "iao_charge": -0.06, "iao_charge_in_the_clean_stack": -0.14}, {"atom": "Al123", "bonds_angstrom": {"As134": 2.473, "As117": 2.485, "As116": 2.583}, "bond_angles_degrees": [97.7, 99.0, 106.7], "iao_charge": 0.21, "iao_charge_in_the_clean_stack": 0.31}, {"atom": "Ga139", "bonds_angstrom": {"As149": 2.498, "As133": 2.528, "As147": 2.641}, "bond_angles_degrees": [93.4, 95.5, 104.5], "iao_charge": -0.04, "iao_charge_in_the_clean_stack": 0.09}, {"atom": "Ga143", "bonds_angstrom": {"As148": 2.397, "As151": 2.4, "As136": 2.405}, "bond_angles_degrees": [114.8, 117.7, 118.1], "iao_charge": 0.2, "iao_charge_in_the_clean_stack": 0.09}], "distances_across_the_defect_angstrom": {"As135–As131": 2.47, "As131–As119": 2.47, "As131–As115": 2.48, "As135–As119": 3.89, "As135–As115": 3.91, "As115–As119": 3.91}, "new_bonds_angstrom": {"As115–As131": 2.48, "As119–As131": 2.47, "As131–As135": 2.47}, "broken_bonds_angstrom": {"Al123–As131": 3.68, "As131–Ga139": 3.63, "As131–Ga143": 4.25}, "largest_move_of_a_host_atom_angstrom": {"within 5 Å": 2.32, "beyond": 0.2}, "localised_orbitals": [{"eV": 1.31, "spin": "both", "filling": 0.0, "share_on_the_near_atoms": 0.55, "largest_shares": {"Ga143": 0.2, "As131": 0.09, "As115": 0.06, "Al123": 0.04}}, {"eV": 1.57, "spin": "both", "filling": 0.0, "share_on_the_near_atoms": 0.49, "largest_shares": {"Ga143": 0.12, "As131": 0.1, "As119": 0.06, "Ga139": 0.03}}], "included_correction_for_periodic_images_eV": 0.04, "near_atoms_angstrom": {"As131": [-0.07, -0.07, 0.09], "As119": [1.45, -1.3, -1.43], "As115": [-1.32, 1.45, -1.42], "As135": [1.44, 1.44, 1.34], "Ga139": [-2.81, -0.49, 2.44], "Al123": [-2.82, -2.5, 0.38], "Ga111": [-0.03, -2.78, -2.77], "Ga144": [-0.07, 2.74, 2.83], "Ga107": [-2.81, 0.01, -2.81], "Al121": [2.85, -2.77, 0.01], "Ga137": [2.85, -0.03, 2.78], "Al124": [-2.83, 2.82, 0.02], "Al122": [2.85, 2.9, -0.06], "Ga105": [2.87, 0.11, -2.88], "Ga112": [0.06, 2.91, -2.86], "Ga143": [0.19, -3.09, 3.07], "As116": [-1.47, -4.03, -1.21], "As147": [-1.51, 1.17, 4.03], "As117": [-4.21, -1.37, -1.34], "As133": [-4.2, 1.35, 1.41], "As99": [-1.4, -1.38, -4.24], "As151": [1.42, -1.4, 4.25], "As136": [1.44, -4.26, 1.38], "As134": [-4.25, -4.22, 1.44], "As149": [-4.26, -1.46, 4.22], "As148": [-1.48, -4.32, 4.28]}}, "change of HSE06's formation energy in a cell of twice the area, eV": 0.17, "higher_forms_without_the_electronic_search": {"r²SCAN": [{"eV_higher": 0.26, "net_spin_moment_mu_B": 0, "new_bonds_angstrom": {"Ga105–Al121": 2.84, "As115–As119": 2.49, "As119–As131": 2.48, "As119–As135": 2.49}, "broken_bonds_angstrom": {"Ga105–As119": 3.66, "Ga111–As119": 4.31, "As119–Al121": 3.7}}, {"eV_higher": 0.46, "net_spin_moment_mu_B": 0}]}}, {"charge": "0", "formation_energy_eV": {"HSE06": 4.25, "HISS": 4.67, "r²SCAN": 3.95}, "in_HSE06": {"net_spin_moment_mu_B": 3, "atoms": [{"atom": "As135", "bonds_angstrom": {"Ga137": 2.459, "Ga144": 2.459, "Al122": 2.46}, "bond_angles_degrees": [107.8, 107.8, 108.2], "iao_charge": -0.11, "iao_charge_in_the_clean_stack": -0.14}, {"atom": "As131", "bonds_angstrom": {"Ga143": 2.458, "Ga139": 2.458, "Al123": 2.46}, "bond_angles_degrees": [108.6, 108.6, 109.0], "iao_charge": -0.1, "iao_charge_in_the_clean_stack": -0.14}, {"atom": "As115", "bonds_angstrom": {"Ga112": 2.453, "Ga107": 2.455, "Al124": 2.458}, "bond_angles_degrees": [106.7, 106.8, 106.8], "iao_charge": -0.14, "iao_charge_in_the_clean_stack": -0.14}, {"atom": "As119", "bonds_angstrom": {"Ga105": 2.453, "Ga111": 2.455, "Al121": 2.458}, "bond_angles_degrees": [106.7, 106.8, 106.8], "iao_charge": -0.14, "iao_charge_in_the_clean_stack": -0.14}], "distances_across_the_defect_angstrom": {"As115–As119": 3.78, "As135–As119": 3.81, "As135–As115": 3.81, "As131–As119": 3.84, "As131–As115": 3.84, "As135–As131": 3.87}, "largest_move_of_a_host_atom_angstrom": {"within 5 Å": 0.14, "beyond": 0.03}, "hirshfeld_spins": {"As131": 0.5, "As135": 0.47, "As115": 0.41, "As119": 0.41}, "hyperfine_couplings_MHz": [{"atom": "As135", "isotope": "As-75", "isotropic": 137.0, "principal_values": [84.4, 85.8, 240.9]}, {"atom": "As131", "isotope": "As-75", "isotropic": 127.8, "principal_values": [71.7, 73.0, 238.8]}, {"atom": "As119", "isotope": "As-75", "isotropic": 136.3, "principal_values": [90.8, 92.4, 225.9]}, {"atom": "As115", "isotope": "As-75", "isotropic": 136.2, "principal_values": [90.7, 92.2, 225.8]}], "localised_orbitals": [{"eV": 0.28, "spin": "down", "filling": 0.0, "share_on_the_near_atoms": 0.68, "largest_shares": {"As135": 0.29, "As131": 0.19}}, {"eV": 0.38, "spin": "down", "filling": 0.0, "share_on_the_near_atoms": 0.67, "largest_shares": {"As131": 0.22, "As135": 0.1, "As115": 0.09, "As119": 0.09}}, {"eV": 0.48, "spin": "down", "filling": 0.0, "share_on_the_near_atoms": 0.67, "largest_shares": {"As115": 0.24, "As119": 0.24, "As114": 0.04, "As118": 0.04}}], "included_correction_for_periodic_images_eV": 0.0, "near_atoms_angstrom": {"As119": [1.34, -1.33, -1.33], "As115": [-1.33, 1.34, -1.33], "As135": [1.36, 1.36, 1.35], "As131": [-1.38, -1.38, 1.38], "Ga111": [0.01, -2.79, -2.8], "Ga107": [-2.79, 0.01, -2.8], "Ga105": [2.8, -0.01, -2.8], "Ga112": [-0.01, 2.8, -2.8], "Ga137": [2.81, -0.01, 2.79], "Ga144": [-0.01, 2.81, 2.79], "Al121": [2.8, -2.8, -0.01], "Al124": [-2.8, 2.8, -0.01], "Al122": [2.8, 2.8, -0.01], "Ga143": [0.02, -2.81, 2.8], "Ga139": [-2.81, 0.02, 2.8], "Al123": [-2.81, -2.81, -0.02], "As99": [-1.42, -1.42, -4.25]}}, "change of HSE06's formation energy in a cell of twice the area, eV": 0.0, "higher_forms_without_the_electronic_search": {"HSE06": [{"eV_higher": 0.05, "net_spin_moment_mu_B": 1}], "r²SCAN": [{"eV_higher": 0.02, "net_spin_moment_mu_B": 3}, {"eV_higher": 0.38, "net_spin_moment_mu_B": 1, "new_bonds_angstrom": {"As115–As131": 2.49, "As119–As131": 2.49, "As131–As135": 2.49}, "broken_bonds_angstrom": {"Al123–As131": 3.51, "As131–Ga139": 3.73, "As131–Ga143": 3.73}}, {"eV_higher": 0.43, "net_spin_moment_mu_B": 1, "new_bonds_angstrom": {"As115–As119": 2.49, "As115–As131": 2.48, "As115–As135": 2.48}, "broken_bonds_angstrom": {"Ga107–As115": 3.75, "Ga112–As115": 3.75, "As115–Al124": 3.55}}]}}, {"charge": "−1", "formation_energy_eV": {"HSE06": 4.31, "HISS": 4.95, "r²SCAN": 3.88}, "in_HSE06": {"net_spin_moment_mu_B": 2, "atoms": [{"atom": "As135", "bonds_angstrom": {"Al122": 2.422, "Ga144": 2.451, "Ga137": 2.451}, "bond_angles_degrees": [102.2, 103.2, 103.2], "iao_charge": -0.23, "iao_charge_in_the_clean_stack": -0.14}, {"atom": "As131", "bonds_angstrom": {"Al123": 2.42, "Ga139": 2.447, "Ga143": 2.447}, "bond_angles_degrees": [101.8, 102.4, 102.4], "iao_charge": -0.24, "iao_charge_in_the_clean_stack": -0.14}, {"atom": "As115", "bonds_angstrom": {"Ga112": 2.451, "Ga107": 2.454, "Al124": 2.459}, "bond_angles_degrees": [108.3, 108.6, 109.2], "iao_charge": -0.08, "iao_charge_in_the_clean_stack": -0.14}, {"atom": "As119", "bonds_angstrom": {"Ga105": 2.451, "Ga111": 2.454, "Al121": 2.459}, "bond_angles_degrees": [108.4, 108.7, 109.3], "iao_charge": -0.08, "iao_charge_in_the_clean_stack": -0.14}], "distances_across_the_defect_angstrom": {"As135–As131": 3.61, "As131–As115": 3.7, "As135–As115": 3.7, "As131–As119": 3.7, "As135–As119": 3.7, "As115–As119": 3.91}, "largest_move_of_a_host_atom_angstrom": {"within 5 Å": 0.3, "beyond": 0.05}, "hirshfeld_spins": {"As119": 0.48, "As115": 0.48, "As135": 0.13, "As131": 0.1}, "hyperfine_couplings_MHz": [{"atom": "As115", "isotope": "As-75", "isotropic": 196.2, "principal_values": [112.2, 116.9, 359.4]}, {"atom": "As119", "isotope": "As-75", "isotropic": 195.2, "principal_values": [111.0, 115.8, 358.9]}, {"atom": "As135", "isotope": "As-75", "isotropic": 120.9, "principal_values": [100.6, 102.5, 159.7]}, {"atom": "As131", "isotope": "As-75", "isotropic": 88.9, "principal_values": [74.2, 76.0, 116.3]}], "localised_orbitals": [{"eV": -0.2, "spin": "up", "filling": 1.0, "share_on_the_near_atoms": 0.44, "largest_shares": {"As131": 0.21, "As135": 0.06, "As148": 0.04, "As149": 0.04}}, {"eV": -0.17, "spin": "up", "filling": 1.0, "share_on_the_near_atoms": 0.35, "largest_shares": {"As135": 0.13, "As115": 0.04, "As119": 0.04, "As145": 0.03}}, {"eV": -0.06, "spin": "down", "filling": 1.0, "share_on_the_near_atoms": 0.55, "largest_shares": {"As131": 0.19, "As135": 0.17, "Al123": 0.04, "Al122": 0.04}}, {"eV": 0.49, "spin": "down", "filling": 0.0, "share_on_the_near_atoms": 0.66, "largest_shares": {"As115": 0.16, "As119": 0.16, "As135": 0.1, "As131": 0.07}}, {"eV": 0.78, "spin": "down", "filling": 0.0, "share_on_the_near_atoms": 0.68, "largest_shares": {"As119": 0.25, "As115": 0.25, "As114": 0.04, "As118": 0.04}}], "included_correction_for_periodic_images_eV": 0.03, "near_atoms_angstrom": {"As131": [-1.27, -1.27, 1.21], "As135": [1.28, 1.28, 1.21], "As115": [-1.38, 1.39, -1.36], "As119": [1.39, -1.38, -1.36], "Ga144": [0.06, 2.75, 2.74], "Ga137": [2.76, 0.06, 2.74], "Ga139": [-2.76, -0.07, 2.74], "Ga143": [-0.07, -2.76, 2.74], "Al123": [-2.79, -2.79, 0.09], "Al122": [2.79, 2.79, 0.07], "Ga107": [-2.81, -0.01, -2.77], "Ga111": [-0.01, -2.81, -2.77], "Ga112": [0.01, 2.82, -2.78], "Ga105": [2.82, 0.01, -2.78], "Al124": [-2.82, 2.82, 0.03], "Al121": [2.82, -2.82, 0.03], "As99": [-1.42, -1.42, -4.23]}}, "change of HSE06's formation energy in a cell of twice the area, eV": 0.1, "higher_forms_without_the_electronic_search": {"HSE06": [{"eV_higher": 0.17, "net_spin_moment_mu_B": 0}], "r²SCAN": [{"eV_higher": 0.05, "net_spin_moment_mu_B": 0}, {"eV_higher": 0.85, "net_spin_moment_mu_B": 0, "new_bonds_angstrom": {"Ga107–Al124": 2.69, "Ga112–Al124": 2.69, "As115–As119": 2.49, "As115–As131": 2.49, "As115–As135": 2.49}, "broken_bonds_angstrom": {"Ga107–As115": 3.69, "Ga112–As115": 3.68, "As115–Al124": 3.4}}, {"eV_higher": 1.07, "net_spin_moment_mu_B": 0, "new_bonds_angstrom": {"As115–As131": 2.5, "As119–As131": 2.5, "Al123–Ga139": 2.67, "Al123–Ga143": 2.67, "As131–As135": 2.49}, "broken_bonds_angstrom": {"Al123–As131": 3.37, "As131–Ga139": 3.68, "As131–Ga143": 3.68}}]}}, {"charge": "−2", "formation_energy_eV": {"HSE06": 4.68, "HISS": 5.51, "r²SCAN": 4.05}, "in_HSE06": {"net_spin_moment_mu_B": 1, "atoms": [{"atom": "As135", "bonds_angstrom": {"Ga144": 2.423, "Al122": 2.427, "Ga137": 2.435}, "bond_angles_degrees": [101.1, 102.2, 102.5], "iao_charge": -0.25, "iao_charge_in_the_clean_stack": -0.14}, {"atom": "As131", "bonds_angstrom": {"Ga139": 2.423, "Al123": 2.427, "Ga143": 2.435}, "bond_angles_degrees": [101.1, 102.1, 102.5], "iao_charge": -0.25, "iao_charge_in_the_clean_stack": -0.14}, {"atom": "As115", "bonds_angstrom": {"Ga112": 2.444, "Ga107": 2.444, "Al124": 2.465}, "bond_angles_degrees": [109.4, 109.4, 110.0], "iao_charge": -0.07, "iao_charge_in_the_clean_stack": -0.14}, {"atom": "As119", "bonds_angstrom": {"Ga111": 2.42, "Ga105": 2.42, "Al121": 2.452}, "bond_angles_degrees": [101.9, 101.9, 104.4], "iao_charge": -0.22, "iao_charge_in_the_clean_stack": -0.14}], "distances_across_the_defect_angstrom": {"As135–As131": 3.53, "As131–As119": 3.58, "As135–As119": 3.58, "As131–As115": 3.71, "As135–As115": 3.71, "As115–As119": 3.74}, "largest_move_of_a_host_atom_angstrom": {"within 5 Å": 0.3, "beyond": 0.06}, "hirshfeld_spins": {"As115": 0.47, "As119": 0.09}, "hyperfine_couplings_MHz": [{"atom": "As115", "isotope": "As-75", "isotropic": 372.9, "principal_values": [202.0, 205.2, 711.4]}, {"atom": "As119", "isotope": "As-75", "isotropic": 143.1, "principal_values": [111.8, 113.2, 204.4]}, {"atom": "As118", "isotope": "As-75", "isotropic": 18.4, "principal_values": [-4.1, -3.1, 62.5]}, {"atom": "As100", "isotope": "As-75", "isotropic": 22.3, "principal_values": [7.1, 7.6, 52.1]}], "localised_orbitals": [{"eV": 0.09, "spin": "up", "filling": 1.0, "share_on_the_near_atoms": 0.52, "largest_shares": {"As135": 0.23, "As131": 0.07, "Al122": 0.04, "As152": 0.04}}, {"eV": 0.1, "spin": "down", "filling": 1.0, "share_on_the_near_atoms": 0.59, "largest_shares": {"As131": 0.2, "As135": 0.18, "Al123": 0.05, "Al122": 0.05}}, {"eV": 0.21, "spin": "up", "filling": 1.0, "share_on_the_near_atoms": 0.47, "largest_shares": {"As119": 0.2, "As135": 0.04, "As115": 0.04, "As131": 0.04}}, {"eV": 0.25, "spin": "down", "filling": 1.0, "share_on_the_near_atoms": 0.57, "largest_shares": {"As119": 0.19, "As135": 0.09, "As131": 0.08, "As115": 0.03}}, {"eV": 0.95, "spin": "down", "filling": 0.0, "share_on_the_near_atoms": 0.68, "largest_shares": {"As115": 0.4, "As119": 0.08}}], "included_correction_for_periodic_images_eV": 0.13, "near_atoms_angstrom": {"As131": [-1.28, -1.22, 1.23], "As135": [1.22, 1.28, 1.24], "As119": [1.25, -1.25, -1.3], "As115": [-1.39, 1.39, -1.39], "Ga143": [-0.09, -2.74, 2.73], "Ga137": [2.74, 0.09, 2.73], "Al121": [2.75, -2.75, -0.07], "Al123": [-2.76, -2.76, 0.09], "Al122": [2.76, 2.76, 0.09], "Ga139": [-2.78, -0.08, 2.76], "Ga144": [0.08, 2.78, 2.76], "Ga105": [2.79, -0.09, -2.76], "Ga111": [0.09, -2.79, -2.76], "Ga112": [0.02, 2.81, -2.8], "Ga107": [-2.81, -0.02, -2.8], "Al124": [-2.81, 2.81, 0.04], "As99": [-1.4, -1.44, -4.23]}}, "change of HSE06's formation energy in a cell of twice the area, eV": 0.09}, {"charge": "−3", "formation_energy_eV": {"HSE06": 5.4, "HISS": 6.46, "r²SCAN": 4.61}, "in_HSE06": {"net_spin_moment_mu_B": 0, "atoms": [{"atom": "As135", "bonds_angstrom": {"Ga144": 2.421, "Ga137": 2.421, "Al122": 2.432}, "bond_angles_degrees": [101.7, 101.7, 103.3], "iao_charge": -0.22, "iao_charge_in_the_clean_stack": -0.14}, {"atom": "As131", "bonds_angstrom": {"Ga139": 2.421, "Ga143": 2.421, "Al123": 2.432}, "bond_angles_degrees": [101.7, 101.7, 103.3], "iao_charge": -0.22, "iao_charge_in_the_clean_stack": -0.14}, {"atom": "As115", "bonds_angstrom": {"Ga107": 2.418, "Ga112": 2.418, "Al124": 2.42}, "bond_angles_degrees": [102.5, 102.6, 103.1], "iao_charge": -0.24, "iao_charge_in_the_clean_stack": -0.14}, {"atom": "As119", "bonds_angstrom": {"Ga111": 2.418, "Ga105": 2.418, "Al121": 2.42}, "bond_angles_degrees": [102.5, 102.6, 103.1], "iao_charge": -0.24, "iao_charge_in_the_clean_stack": -0.14}], "distances_across_the_defect_angstrom": {"As135–As131": 3.52, "As131–As119": 3.55, "As131–As115": 3.55, "As135–As115": 3.55, "As135–As119": 3.55, "As115–As119": 3.62}, "largest_move_of_a_host_atom_angstrom": {"within 5 Å": 0.3, "beyond": 0.08}, "localised_orbitals": [{"eV": 0.31, "spin": "both", "filling": 1.0, "share_on_the_near_atoms": 0.61, "largest_shares": {"As131": 0.2, "As135": 0.19, "Al123": 0.05, "Al122": 0.05}}, {"eV": 0.44, "spin": "both", "filling": 1.0, "share_on_the_near_atoms": 0.59, "largest_shares": {"As135": 0.11, "As131": 0.1, "As115": 0.1, "As119": 0.1}}, {"eV": 0.62, "spin": "both", "filling": 1.0, "share_on_the_near_atoms": 0.58, "largest_shares": {"As115": 0.19, "As119": 0.19, "As114": 0.04, "As118": 0.04}}], "included_correction_for_periodic_images_eV": 0.29, "near_atoms_angstrom": {"As131": [-1.25, -1.25, 1.24], "As135": [1.25, 1.25, 1.24], "As119": [1.28, -1.28, -1.25], "As115": [-1.28, 1.28, -1.25], "Ga139": [-2.76, -0.08, 2.72], "Ga143": [-0.08, -2.76, 2.72], "Ga137": [2.77, 0.08, 2.72], "Ga144": [0.08, 2.77, 2.72], "Ga105": [2.77, -0.09, -2.74], "Ga112": [-0.09, 2.77, -2.74], "Ga111": [0.09, -2.77, -2.74], "Ga107": [-2.77, 0.09, -2.74], "Al123": [-2.76, -2.75, 0.08], "Al122": [2.76, 2.76, 0.08], "Al121": [2.78, -2.78, -0.09], "Al124": [-2.78, 2.78, -0.09], "As99": [-1.41, -1.41, -4.19]}}, "change of HSE06's formation energy in a cell of twice the area, eV": -0.01}], "charges_tried_and_not_held": {"r²SCAN": {"+3": "a hole lay in the stack's own filled states, wholly or in part", "+2": "a hole lay in the stack's own filled states, wholly or in part"}}, "agreement_of_the_functionals": {"formation_energies_of_one_sign": "5 of 5"}, "run_times": ["r²SCAN relaxation in our DFT code (192 atoms): 116 s on 16 vCPUs (AMD EPYC).", "search of the defect's forms with the learned potential PET-MAD, 2 runs (191 atoms): 129 to 158 s each on 16 vCPUs (AMD EPYC, Intel Xeon).", "r²SCAN single point with a search for lower states in our DFT code (192 atoms): 127 s on 32 vCPUs (AMD EPYC).", "r²SCAN rough single points on the proposed forms in our DFT code, 8 runs (191 atoms): 239 to 337 s each on 16 vCPUs (AMD EPYC 9755, Intel Xeon 6975P-C).", "r²SCAN relaxation in our DFT code, 52 runs (191 atoms): 12 to 36 s each on one H100.", "relaxations with a learned potential, and not DFT, 10 runs (191 atoms): 4 to 10 s each on one shared H100.", "r²SCAN single point with a search for lower states in our DFT code, 5 runs (191 atoms): 15 to 37 s each on one H100.", "HSE06 relaxation in our DFT code (192 atoms): 215 s on 32 vCPUs (AMD EPYC).", "HSE06 single point with a search for lower states in our DFT code, 13 runs (191 to 192 atoms): 53 to 248 s each on one H100.", "HSE06 relaxation in our DFT code, 12 runs (191 to 383 atoms): 19 to 141 s each on one H100.", "HISS single point with a search for lower states in our DFT code, 6 runs (191 to 192 atoms): 65 to 156 s each on one H100.", "TASK single point with a search for lower states in our DFT code, 5 runs (191 atoms): 15 to 38 s each on one H100.", "TASK single point with a search for lower states in our DFT code (192 atoms): 129 s on 32 vCPUs (AMD EPYC).", "HSE06 relaxation in our DFT code (384 atoms): 46 s on one H200."]}